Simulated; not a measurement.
{"step": "COH* → CO* + H*", "face": "θ-CuAl₂(001)", "about": "Part of a network of reactions for the thermal atomic layer deposition of CuAl2 on itself. The slab was cut from the crystal at rev-vdW-DF2's lattice (a = 6.044, c = 4.870 Å), and is 7.1 Å thick, with its lowest 55% of atoms held and Al outermost. In rev-vdW-DF2 it had the lowest surface energy of 29 endings of 9 low-index faces that aren't polar, each in its smallest cell, at chemical potentials midway between those of the film's equilibria with its two neighbouring solids. In rev-vdW-DF2's tests of this slab with Cl, CO and an adatom, a finer k-mesh than the energies' moved an energy of adsorption by up to 0.07 eV (5.8%), a wider cell (where the site was the same) by 0.02 eV (1.8%), and more held layers by 0.10 eV (8.0%), where the percentages are of those energies' mean size. The film is taken to be this form of the crystal, though it may grow in another, or be amorphous.", "method": "Plane-wave PAW DFT in our DFT code. rev-vdW-DF2 made the structures and vibrations, from starts that learned potentials proposed, and r²SCAN+rVV10, optB88-vdW and RPBE are single points on those structures. optB88-vdW is close kin to rev-vdW-DF2, so their agreement shows little, and RPBE has no dispersion, so it binds large fragments too weakly. A star marks what is adsorbed. Each fragment is alone in its cell on a clean face, where a film that grows is crowded and rough. Energies are electronic, with no zero-point energy unless they say so. The slab is Al64Cu24, with its lowest 48 atoms held, in a cell of 1.46 nm² by 22.5 Å, with a dipole correction. Its k-mesh is 3×3 for structures and 3×3 for energies, which are extrapolated from a Gaussian smearing of 0.2 eV. Each energy had a search for lower electronic states. rev-vdW-DF2's also tested for a magnet, and the other methods have spin only where it found one. Wavenumbers are with the slab held still, so by the reduced mass the stretch of a bond to one of its atoms is too low, by up to about half where that atom is much the lighter. Reactants and products are each at their lowest found, and apart, from runs that aren't among those timed here. Atoms count as bonded within 1.22 times the sum of their covalent radii plus 0.1 Å, and hollows of different stacking aren't told apart.", "search": "The learned potential PET-MAD began 18 scans and 40 guesses with the bonds half made, and refined the lowest, which it also tried at 24 other places. Another learned potential climbed from 32 copies of the lowest tops. DFT tried 3 of the lowest paths, and a lower one may exist. Moves between sites and conformers are taken to be faster than the step. One calculator jumped between all these structures, which is the likely cause of any warning on its trajectory's energy.", "known_errors": ["Against 15 barriers of small molecules on Ru, Rh, Ir and NiAl, derived from measurements (three are those of functionals that match molecular beams, one of them RPBE), the mean absolute error was 0.41 eV (46% of the mean size) in rev-vdW-DF2, 0.50 (55%) in r²SCAN+rVV10, 0.35 (39%) in optB88-vdW and 0.16 (18%) in RPBE. On average rev-vdW-DF2 put the 7 from the gas 0.56 eV (77%) too low, the 5 splittings on the surface 0.29 eV (31%) too low and the 3 recombinations 0.28 eV (22%) too high. In rev-vdW-DF2, 29 differences between them of over 0.2 eV (0.87 on average) were 58% off, and 86% had the right sign. So rev-vdW-DF2 missed our pass mark (0.2 eV and 25%, with differences under 50% off and 85% right in sign). RPBE met it. Trends between faces are barely tested. No measured case had a halogen, a precursor or a large ligand, or was on Mo or a silicide.", "A random 162 steps were searched again on PET-MAD alone, about three times as hard and from another seed. In rev-vdW-DF2 its top was over 0.1 eV lower (about 14% of a typical barrier) in 24, and that much higher in 11. Only 10 of the lower ones were converged saddles that lead to the products, and those were at most 0.5 eV lower.", "As a test of the program alone, VASP made r²SCAN+rVV10 single points on the same structures for 1099 steps of smaller fragments without spin. Its barriers differed from our DFT code's by a mean 0.004 eV (0.6% of their mean size), and by at most 0.03."], "outcome": "The top is a saddle that was converged on DFT's forces, with a negative curvature along its mode. DFT relaxations from its two sides gave the structures before and after it. Those could stop at 0.05 eV/Å, so either may be a shelf and no true minimum.", "top_above_the_reactants_eV": {"rev-vdW-DF2": 0.95, "r²SCAN+rVV10": 1.05, "optB88-vdW": 0.96, "RPBE": 1.22, "range": "0.27 eV, 26% of their mean size (0.10 eV without RPBE)"}, "reaction_energy_eV": {"rev-vdW-DF2": -0.2, "r²SCAN+rVV10": -0.06, "optB88-vdW": -0.3, "RPBE": 0.04, "range": "0.34 eV, 227% of their mean size (0.24 eV without RPBE)", "signs": "differ, but only by RPBE's"}, "rates": {"about": "By transition-state theory, at kT/h over the highest in free energy of the top and the two sides, with no tunnelling, diffusion or count of equivalent paths. Where two fragments meet, a constant is per site, and is to be multiplied by both coverages. The adsorbate's atoms vibrate harmonically on a rigid slab, with imaginary modes and those under 50 cm⁻¹ raised to that, which understates the entropy of what is loosely bound.", "°C": [200, 300, 400], "forward": {"rev-vdW-DF2_zero_point_change_to_the_top_eV": -0.18, "rev-vdW-DF2_prefactor_over_the_top_at_300_°C_per_s": "1.8e+12", "log10_rate_constant_per_s": {"rev-vdW-DF2": [4.1, 5.5, 6.5], "r²SCAN+rVV10": [2.9, 4.6, 5.7], "optB88-vdW": [3.9, 5.4, 6.4], "RPBE": [1.2, 3.1, 4.5], "range": [2.9, 2.4, 2.0], "range_without_RPBE": [1.2, 0.9, 0.8]}}, "backward": {"rev-vdW-DF2_zero_point_change_to_the_top_eV": -0.04, "rev-vdW-DF2_prefactor_over_the_top_at_300_°C_per_s": "6.5e+12", "log10_rate_constant_per_s": {"rev-vdW-DF2": [1.0, 3.1, 4.6], "r²SCAN+rVV10": [1.3, 3.3, 4.8], "optB88-vdW": [-0.3, 2.1, 3.7], "RPBE": [0.7, 2.8, 4.3], "range": [1.6, 1.2, 1.1], "range_without_RPBE": [1.6, 1.2, 1.1]}}}, "in_rev-vdW-DF2": {"apart": {"COH*": "C to 3 Al", "CO*": "C to 3 Al and 1 Cu; O to 2 Al", "H*": "H to 1 Al"}, "along_the_path": {"before": {"eV_against_the_top_on_the_structures_mesh": -0.45, "parting_O2–H3_Å": 0.99, "bonded": "C to 3 Al and 1 Cu; O to 1 Al"}, "top": {"eV_against_the_top_on_the_structures_mesh": 0.0, "parting_O2–H3_Å": 1.38, "bonded": "C to 3 Al and 1 Cu; O to 1 Al; H to 1 Al"}, "after": {"eV_against_the_top_on_the_structures_mesh": -0.81, "parting_O2–H3_Å": 2.76, "bonded": "C to 3 Al and 1 Cu; O to 1 Al; H to 1 Al"}}, "at_the_top": {"bonds_to_the_slab_Å": {"C1–Al(s)": [1.98, 2.04, 2.44], "C1–Cu(s)": [2.07], "O2–Al(s)": [1.91], "H3–Al(s)": [1.83]}, "own_bonds_Å": {"C1–O2": 1.42}, "bader_charge_e": -2.38, "bader_charges_e": {"C1": -1.03, "O2": -1.15, "H3": -0.2}, "work_function_eV": {"clean": 4.06, "with_it": 4.21}, "d_band_centre_of_the_bonded_atoms_when_clean_eV": -3.8, "largest_move_of_a_slab_atom_Å": 0.54, "wavenumbers_cm-1": "1222i 270 329 342 428 511 696 948 1097", "structure_Å": "C1 0.00 0.00 0.90; O2 0.58 -1.06 1.64; H3 -0.26 -2.14 1.44; Cu(s) -0.14 -0.57 -1.09; Al(s) 0.93 1.61 0.23; Al(s) 1.83 -1.48 0.26; Al(s) -1.93 0.41 0.42; Al(s) -1.33 -2.68 0.05"}}, "run_times": ["a search for a fragment's poses with the learned potential PET-MAD (91 atoms): 200 s on 16 vCPUs (AMD EPYC).", "a search for a step's saddles with the learned potential PET-MAD (91 atoms): 795 s on 16 vCPUs (AMD EPYC).", "rev-vdW-DF2 search for a saddle and its ends in our DFT code, with the learned potential PET-MAD choosing the steps (91 atoms): 960 s on 16 vCPUs (AMD EPYC).", "rev-vdW-DF2 relaxation of a slab in our DFT code (88 atoms): 45 s on 16 vCPUs (AMD EPYC).", "rev-vdW-DF2 single point on a slab in our DFT code, with a search for lower electronic states, 3 runs (88 to 91 atoms): 23 to 262 s each on 16 vCPUs (AMD EPYC).", "r²SCAN+rVV10 single point on a slab in our DFT code, with a search for lower electronic states, 2 runs (88 to 91 atoms): 96 to 151 s each on 16 vCPUs (AMD EPYC).", "optB88-vdW single point on a slab in our DFT code, with a search for lower electronic states, 2 runs (88 to 91 atoms): 29 to 61 s each on 16 vCPUs (AMD EPYC).", "RPBE single point on a slab in our DFT code, with a search for lower electronic states, 2 runs (88 to 91 atoms): 28 to 45 s each on 16 vCPUs (AMD EPYC).", "searches for saddles and their ends with a learned potential, and not DFT (91 atoms): 17 s on one shared H100.", "rev-vdW-DF2 force constants of an adsorbate by finite differences in our DFT code (91 atoms): 531 s on 16 vCPUs (AMD EPYC)."]}